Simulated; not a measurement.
{"formula": "Ca3Ti2O7", "space_group": "Cmc2_1", "property": "surface energy and band edges", "of": {"face": "(1 1 0)", "termination": "O (out of CaO), with Ca (out of CaO) at 0.74 Å and O at 0.98 Å beneath it as cut"}, "method": {"name": "r²SCAN on a slab, with HSE06 for the band edges that are marked so", "program": "dft", "known_error": "In our tests on ten faces, ionisation energies were on average 0.4 eV off in HSE06 and 0.8 in r²SCAN, and up to 1.1 and 1.7 too low (MgO), and seven faces' affinities 0.3 and 0.4 eV off on average, and up to 0.9 and 1.2; the surface energy is untested."}, "notes": ["The cut isn't flat, but goes round some atoms.", "The cut breaks 14.6 Ca–O (2.28 to 2.56 Å) and 7.3 Ti–O (1.99 Å) bonds per nm², besides 7.3 Ca–O (3.12 Å) contacts, for the two new faces together.", "The slab is bare and stoichiometric. A learned potential (PET-OMat) chose its cut and starting positions, from which r²SCAN relaxed it, with its middle held. A reconstruction may have been missed.", "The remaining notes are on the crystal's structure and ground state.", "The gap in r²SCAN is typically 20 to 30% too narrow, by our tests."], "caution": "Some of these results are doubtful; see the notes after them.", "values": {"surface_energy_J_per_m2": 1.13, "ionisation_energy_eV": 6.14, "electron_affinity_eV": 3.24, "ionisation_energy_hse06_eV": 6.86, "electron_affinity_hse06_eV": 2.8, "gap_at_face_eV": 2.9, "tensile_surface_stress_averaged_over_directions_N_per_m": 0.4, "outer_atoms_move_out_from_slab_middle_A": {"O": -0.25}}, "structure": {"cell": {"a": 19.387, "b": 5.406, "c": 5.451}, "sites": [["Ca", "4a", 0, 0.2463, 0], ["Ca", "8b", 0.1876, 0.2415, 0.076], ["Ti", "8b", 0.0996, 0.2499, 0.5438], ["O", "4a", 0, 0.3214, 0.5517], ["O", "8b", 0.0843, 0.0388, 0.2446], ["O", "8b", 0.1121, 0.4601, 0.8241], ["O", "8b", 0.1976, 0.1862, 0.5164]], "relaxed_in": "r²SCAN", "starting_structure": "a calculated one from the Materials Project", "slab": {"atoms": 72, "thickness_A": 15.6, "surface_cell": {"a": 5.45, "b": 10.06, "gamma": 90.0}}}, "ground_state": {"method": "r²SCAN", "program": "dft", "energy_above_hull_meV_per_atom": 11, "magnetic_order": "none"}, "notes_on_the_results": {"notes": ["The surface stress isn't converged with thickness: a thinner slab gives 0.8 N/m."]}, "run_times": {"this_property": ["The learned potential PET-OMat, first guess at the structure, which DFT may not use (24 atoms): 7 s on 4 vCPUs (AMD EPYC).", "The learned potential PET-OMat, screening and relaxations of candidate slabs, 5 runs: from 78 s (at most 128 atoms, 1 face) to 7.8 min (at most 128 atoms, 12 faces) on 16 vCPUs, summing to 18 min.", "r²SCAN relaxation in a fixed cell, 5 runs (cell with vacuum): from 40 s (48 atoms, 9 k-points, 4 steps) to 8.4 min (96 atoms, 3 k-points, 15 steps) on 16 vCPUs, summing to 18 min.", "r²SCAN single point, 9 runs: from 17 s (24 atoms, 72 k-points) to 17 min (72 atoms, 60 k-points, cell with vacuum) on 16 vCPUs, summing to 29 min.", "r²SCAN single point, 5 runs: from 18 s (24 atoms, 40 k-points) to 59 s (48 atoms, 6 k-points, cell with vacuum) on 4 vCPUs (AMD EPYC), summing to 2.5 min.", "r²SCAN single point with band energies, 2 runs (72 atoms, cell with vacuum): 3.0 min (8 k-points, bands at 18 k-points) and 7.3 min (16 k-points, bands at 28 k-points) on 16 vCPUs.", "r²SCAN single point with band energies (24 atoms, 36 k-points, bands at 1 k-point): 16 s on 4 vCPUs (AMD EPYC).", "HSE06 single point with band energies (24 atoms, 36 k-points, bands at 3 k-points): 2.0 min on 16 vCPUs (Intel Xeon).", "HSE06 single point, 2 runs (48 atoms, cell with vacuum): 4.3 min (9 k-points) and 22 min (6 k-points) on 16 vCPUs.", "Together these used 28 vCPU-hours.", "These runs were for 4 cuts of its faces together."]}}